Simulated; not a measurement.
{"defect": "Ga in place of Si", "place": "1.7 Å into the amorphous Si₃N₄ from interface 1, the metal face, (0001), of Al₀.₂₅Ga₀.₇₅N under Si₃N₄", "stack": "Si₃N₄ on the polar faces of Al₀.₂₅Ga₀.₇₅N", "series": ["Ga on the Si site of amorphous Si₃N₄ in a stack of Si₃N₄ on the polar faces of Al₀.₂₅Ga₀.₇₅N, by its depth at interface 1, the metal face, (0001), of Al₀.₂₅Ga₀.₇₅N under Si₃N₄"], "model": "The clean cell has 292 atoms and is 11.5 × 11.5 Å in the plane. It repeats 12 Å of Al₀.₂₅Ga₀.₇₅N and 11 Å of amorphous Si₃N₄, with no vacuum. In the plane the Al₀.₂₅Ga₀.₇₅N has r²SCAN's lattice constant of GaN (a = 3.184 Å). About a quarter of each plane's cations are Al, at random, but its band edges are an ordered alloy's. The film is one small network of about 3.0 g/cm³, which stands in for the glass. 10% of its atoms are H, which its band edges and permittivity leave out. Interface 1 has ten Ga–N and three Al–N bonds to the film. Interface 2 has seven N–Si bonds to the film, with three threefold N atoms left unbonded to it. Both faces' bonding was chosen by counting electrons, to fill every bond and to offset the crystal's polarisation. In r²SCAN the highest filled level, which lies mostly on N in the film, is 0.5 eV over the channel's valence edge. The cell has one twofold N atom, five fourfold N atoms and one fivefold Si atom. The cell has the bonds of a model of Si₃N₄ on the polar faces of GaN. That is one of 48 networks that were annealed by switching bonds under a model of springs, with 21 H atoms on chosen sorts of site. The learned potential PET-MAD relaxed the lowest, and r²SCAN chose among eight for a low energy, a clean gap, a small field in the channel and a usual density. The cell was aged until 47 anneals and pushes with PET-MAD proposed nothing that r²SCAN put 0.01 eV lower. r²SCAN then relaxed its atoms and its period. A real interface has many local structures, and this is only one.", "method": "Plane-wave PAW DFT in our DFT code, with waves that fade out about a cutoff of 510 eV and end at 561, the one k-point (¼, ¼, ¼) and 0.01 eV of Gaussian smearing. The meta-GGA r²SCAN and the screened hybrid HSE06 each relaxed all the atoms, at a fixed lattice. The learned potential PET-MAD, which knows no charge, relaxed 96 starts near this site and proposed 16 forms. Rough neutral single points, and then the relaxed states' orbitals, suggested which charges could be stable with the Fermi level between about 0.0 and 5.1 eV on HSE06's scale below. No charge past ±4 was tried, nor past ±2 in a cell that differs from the clean one only by an O atom or an added H. r²SCAN relaxed the likeliest forms, and some that were built by rule, with the charge +1, 0 or −1. In each charge that it held, it also relaxed any new form among the lowest two that another learned potential found from those forms and 32 or more distortions. That search had two rounds, whose starts and forms are counted together, repeats included. The second had more and other distortions, and handed up to twice as many forms to r²SCAN. HSE06 relaxed the lowest of them and further starts, with the charge +1, 0 or −1. Each charge's lowest state was then solved again, in every functional, with a free spin and a search for lower electronic states. A charge counts only if it stays at the defect. Its periodic images are removed by this study's own solution of Komsa and Pasquarello's model, with a Gaussian charge and a fitted dipole between layers of calculated permittivity, lined up at the far atoms. As a check, HSE06 relaxed each state again in a cell of twice the area, without that search. A layer's band edges are calculated apart, in the same functional on a k-mesh, and lined up by the potential at its inner atoms. They are the bulk material's, and lack a thin layer's confinement, though a monolayer's are those of the lone sheet. A crystal's have r²SCAN's shift from spin–orbit coupling, which nothing else has, and a glass's lie in the tails of its bands. No energy has vibrations or temperature.", "known_errors": "Against 10 measured levels of dangling bonds at Si and SiC under SiO₂, HSE06 was 0.58 eV off on average (28% of the gap). That failed our check, as it did no better between like cases than predicting no change. On Si its +1/0 levels were on average 0.31 eV too low (28%), and its 0/−1 levels 0.13 eV too high (12%). On SiC those of a C adatom over a second-layer C, which may not be the measured centre, were 2.01 eV too high (62%). On the hollow site, which was tried afterwards, its +1/0 level was 0.43 eV too low (13%), and its 0/−1 level 0.92 eV too high (28%). Against 46 measured levels of main-group defects in bulk crystals, placed in the middle of such stacks' channels, HSE06 gave a value for 43, and was 0.13 eV off on average (7% of the gap). That missed our marks, but beat predicting no change between like cases. Against 24 measured levels of transition metals placed likewise, HSE06 was 0.18 eV off on average (13% of the gap). That passed our check. Against 9 measured levels in insulators, which are less surely assigned, HSE06 gave a value for 7, and was 0.54 eV off on average (8% of the insulator's calculated gap), mostly too low. That missed our marks, but beat predicting no change between like cases. Against 36 measured valence offsets at insulators, HSE06 was 0.73 eV off on average (36% of their size), mostly too low. That missed our marks, but beat predicting no change between like cases. HSE06's isotropic hyperfine couplings were a median of 22% from 9 measured ones. That missed our marks, but beat predicting no change between like cases. This stack's HSE06 barrier for holes from Al₀.₂₅Ga₀.₇₅N into amorphous Si₃N₄, at its (0001) face, is 0.83 eV (19% of the latter layer's calculated gap) under one laboratory's measurement. This stack's HSE06 barrier for electrons from Al₀.₂₅Ga₀.₇₅N into amorphous Si₃N₄, at its (0001) face, is 0.70 eV (94%) over one laboratory's measurement. At the nitride's K centre (a dangling bond on Si with three N behind it), HSE06 had the neutral's spin on that Si, as measured, at 6 of 6 sites, and the measured negative U at 2 of 6 sites (with no value at 1). The mean of its two levels was 1.22 eV too low (27% of the gap). This is no independent check. A 4×4 k-mesh moved r²SCAN's formation energies of seven defects by up to 0.03 eV (about 1%) in a stack on Si that is 12 Å wide, and a Si vacancy's by 0.18 eV (about 5%) in one of 11 Å. The search for forms had one round unless the method says two, and it can miss a lower one, above all in a glass. After one round, a harder search put some charge over 0.1 eV lower in r²SCAN in 18 of 70 random defects, by 0.55 eV on average (19% of those formation energies) and up to 1.3. After two, a third round did so in 8 of 50 others, by 0.47 eV on average (23% of those formation energies) and up to 1.0. A state with fewer than two unpaired electrons had our DFT code's light search for lower electronic states, and its standard one lowered none of 180 such states. In 139 defects, VASP's r²SCAN levels on the same structures differed by 0.02 eV on average (0.8% of the first layer's HSE06 gap).", "notes": ["In HSE06's charge +1 the stack's own anions have bonded to each other (N243–N253), which takes two holes. A level that makes such a bond may be the stack's own, and the search reaches it beside only some defects.", "A level within about 1 eV of an edge of amorphous Si₃N₄ may be that of a carrier which the glass traps by itself, beside the defect.", "In HSE06 the valence band of amorphous Si₃N₄ reaches into the gap of Al₀.₂₅Ga₀.₇₅N, to 0.66 eV, so a level or a Fermi level under that lies in that band."], "conventions": "Edges, levels and orbitals count from each functional's own valence edge of Al₀.₂₅Ga₀.₇₅N, where that layer comes nearest to the defect. A formation energy has the Fermi level there, and exchanges atoms with α-Ga and Si. A solid element has its r²SCAN structure, a dense k-mesh, and no spin unless it's Cr, Mn, Fe, Co or Ni. A hybrid's energy for a metal is a doubtful zero, as the program often warned there of an unstable state, and its search lowered Co and Ni by 0.1 to 0.3 eV an atom. Atoms keep their numbers in the clean stack. The near atoms' places count from the defect's centre, with z across the layers. Each is at its periodic image nearest that, so a bond may cross the cell's edge. An IAO charge is an atom's charge in our DFT code's intrinsic atomic orbitals. A distortion includes any shift of whole layers against each other, which so small a cell can exaggerate.", "the_site_in_the_clean_stack_in_HSE06": {"atoms": [{"atom": "Si198", "bonds_angstrom": ["N 1.723", "N 1.748", "N 1.750", "N 1.766"], "bond_angles_degrees": [101.1, 102.3, 103.1, 107.4, 121.8, 122.6], "iao_charge": 1.47}]}, "band_edges_eV": {"HSE06": {"Al₀.₂₅Ga₀.₇₅N": {"valence": 0.0, "conduction": 3.72}, "amorphous Si₃N₄": {"valence": 0.66, "conduction": 5.11}}, "HISS": {"Al₀.₂₅Ga₀.₇₅N": {"valence": 0.0, "conduction": 4.6}, "amorphous Si₃N₄": {"valence": 0.6, "conduction": 5.87}}, "TASK": {"Al₀.₂₅Ga₀.₇₅N": {"valence": 0.0, "conduction": 3.68}, "amorphous Si₃N₄": {"valence": 0.75, "conduction": 5.26}}, "r²SCAN": {"Al₀.₂₅Ga₀.₇₅N": {"valence": 0.0, "conduction": 2.9}, "amorphous Si₃N₄": {"valence": 0.73, "conduction": 4.28}}, "G₀W₀ from HSE06, in the bulk crystal, on HSE06's scale, with no like correction to the defect's levels": {"known_error": "G₀W₀'s edges aren't shown to be better than the hybrids'. It has no vertex terms or vibrations, its gap of Si is 1.41 eV, or 26% over the 1.12 measured at room temperature, and a start from r²SCAN made seven crystals' gaps 6 to 15% narrower.", "Al₀.₂₅Ga₀.₇₅N": {"valence": -0.83, "conduction": 3.66}}}, "lowest held charges as the Fermi level rises through the gap of Al₀.₂₅Ga₀.₇₅N": {"HSE06": ["+1", "0", "−1"], "HISS": ["+1", "0", "−1"], "TASK": ["0", "−1"], "r²SCAN": ["0", "−1"]}, "charge_transition_levels": [{"charges": "+1/0", "eV": {"HSE06": 0.7, "HISS": 1.05, "TASK": -0.39}, "against Al₀.₂₅Ga₀.₇₅N": {"in the gap": ["HSE06", "HISS"], "under the valence edge": ["TASK"]}, "in_HSE06": {"both_charges_can_be_the_lowest": true, "mass_weighted_distortion_angstrom_root_u": 5.0, "note": "The two charges differ in their bonds, so the distortion and any relaxation energy include that rebonding, which may have a barrier.", "from the edges of Al₀.₂₅Ga₀.₇₅N, eV": {"over_valence": 0.7, "under_conduction": 3.02}, "from the edges of amorphous Si₃N₄, eV": {"over_valence": 0.03, "under_conduction": 4.41}, "eV in a cell of twice the area": 0.68}}, {"charges": "0/−1", "eV": {"HSE06": 1.01, "HISS": 1.53, "TASK": 0.33, "r²SCAN": 0.48}, "against Al₀.₂₅Ga₀.₇₅N": {"in the gap": ["HSE06", "HISS", "TASK", "r²SCAN"]}, "in_HSE06": {"both_charges_can_be_the_lowest": true, "mass_weighted_distortion_angstrom_root_u": 5.4, "note": "The two charges differ in their bonds, so the distortion and any relaxation energy include that rebonding, which may have a barrier.", "from the edges of Al₀.₂₅Ga₀.₇₅N, eV": {"over_valence": 1.01, "under_conduction": 2.71}, "from the edges of amorphous Si₃N₄, eV": {"over_valence": 0.34, "under_conduction": 4.1}, "at the fixed atoms of charge 0": {"vertical_level_eV": 2.13, "relaxation_energy_eV": 1.12}, "eV in a cell of twice the area": 0.96}}], "U = E(q+1) + E(q−1) − 2E(q), in eV, by q": {"0": {"HSE06": 0.31, "HISS": 0.48, "TASK": 0.73}}, "charge_states": [{"charge": "+1", "formation_energy_eV": {"HSE06": 3.04, "HISS": 2.73}, "in_HSE06": {"net_spin_moment_mu_B": 0, "atoms": [{"atom": "Ga293", "bonds_angstrom": {"N262": 1.812, "N238": 1.825, "N253": 1.882, "N243": 1.957}, "bond_angles_degrees": [49.0, 111.9, 113.0, 114.6, 124.4, 129.2], "iao_charge": 0.93}], "new_bonds_angstrom": {"N238–Ga293": 1.82, "N243–N253": 1.59, "N243–Ga293": 1.96, "N253–Ga293": 1.88, "N262–Ga293": 1.81}, "largest_move_of_a_host_atom_angstrom": {"within 5 Å": 0.73, "beyond": 0.17}, "included_correction_for_periodic_images_eV": 0.12, "near_atoms_angstrom": {"Ga293": [-0.06, 0.24, 0.07], "N243": [0.41, -1.46, -0.77], "N253": [1.53, -0.33, -0.77], "N262": [0.2, 0.63, 1.82], "N238": [-1.54, 1.01, -0.67], "Si200": [-2.89, 0.21, 0.0], "Si202": [-1.3, 1.21, 2.33], "Ga147": [-1.37, 1.16, -2.55], "N284": [-2.61, 0.25, 1.71], "Si208": [1.07, -2.95, -0.18], "Si211": [3.04, -0.86, 0.09], "Si225": [1.53, 0.17, 2.76], "Ga149": [1.79, 0.36, -2.58], "H170": [0.82, -2.28, 2.06], "N133": [0.01, -0.05, -3.19], "Ga146": [-0.35, -1.83, -2.61], "N275": [2.77, -0.69, 1.81]}}, "change of HSE06's formation energy in a cell of twice the area, eV": 0.02}, {"charge": "0", "formation_energy_eV": {"HSE06": 3.74, "HISS": 3.78, "r²SCAN": 3.54}, "in_HSE06": {"net_spin_moment_mu_B": 1, "atoms": [{"atom": "Ga293", "bonds_angstrom": {"N262": 1.875, "N238": 1.888, "N243": 1.897, "N253": 1.914}, "bond_angles_degrees": [95.8, 100.4, 104.5, 107.0, 123.8, 127.3], "iao_charge": 0.89}, {"atom": "N253", "bonds_angstrom": {"Si211": 1.742, "Ga149": 1.908, "Ga293": 1.914}, "bond_angles_degrees": [110.4, 117.8, 118.1], "iao_charge": -0.72, "iao_charge_in_the_clean_stack": -1.07}], "new_bonds_angstrom": {"N238–Ga293": 1.89, "N243–Ga293": 1.9, "N253–Ga293": 1.91, "N262–Ga293": 1.88}, "largest_move_of_a_host_atom_angstrom": {"within 5 Å": 0.23, "beyond": 0.07}, "hirshfeld_spins": {"N253": 0.61, "N243": 0.19}, "hyperfine_couplings_MHz": [{"atom": "Ga293", "isotope": "Ga-69", "isotropic": -142.5, "principal_values": [-147.5, -146.0, -134.1]}, {"atom": "N253", "isotope": "N-14", "isotropic": 24.4, "principal_values": [-9.5, -9.0, 91.7]}, {"atom": "Ga149", "isotope": "Ga-69", "isotropic": -76.4, "principal_values": [-79.6, -76.4, -73.0]}, {"atom": "N243", "isotope": "N-14", "isotropic": 5.4, "principal_values": [-6.3, -6.1, 28.5]}], "localised_orbitals": [{"eV": 1.83, "spin": "down", "filling": 0.0, "share_on_the_near_atoms": 0.85, "largest_shares": {"N253": 0.57, "N243": 0.18}}], "included_correction_for_periodic_images_eV": 0.0, "near_atoms_angstrom": {"Ga293": [0.0, 0.0, 0.0], "N262": [0.2, 0.54, 1.79], "N238": [-1.48, 0.99, -0.63], "N243": [-0.2, -1.77, -0.65], "N253": [1.79, 0.24, -0.63], "Si202": [-1.27, 1.17, 2.29], "Si200": [-2.86, 0.22, -0.01], "Si208": [0.88, -2.93, -0.15], "Ga147": [-1.35, 1.15, -2.5], "N284": [-2.61, 0.23, 1.71], "N133": [0.03, -0.07, -3.13], "Si211": [3.05, -0.71, 0.1], "Ga149": [1.8, 0.41, -2.53], "Si225": [1.52, 0.16, 2.75], "Ga146": [-0.44, -1.86, -2.52], "H170": [0.76, -2.32, 2.11], "N275": [2.8, -0.67, 1.84]}}, "change of HSE06's formation energy in a cell of twice the area, eV": 0.0}, {"charge": "−1", "formation_energy_eV": {"HSE06": 4.74, "HISS": 5.31, "r²SCAN": 4.02}, "in_HSE06": {"net_spin_moment_mu_B": 0, "atoms": [{"atom": "Ga293", "bonds_angstrom": {"N253": 1.866, "N262": 1.887, "N243": 1.907, "N238": 2.096}, "bond_angles_degrees": [96.3, 100.9, 107.7, 110.3, 117.9, 123.9], "iao_charge": 0.87}, {"atom": "Si215", "bonds_angstrom": {"N289": 1.706, "N272": 1.709, "N155": 1.829, "N238": 1.867}, "bond_angles_degrees": [100.3, 103.4, 111.1, 112.9, 114.0, 115.5], "iao_charge": 1.46, "iao_charge_in_the_clean_stack": 1.48}, {"atom": "N278", "bonds_angstrom": {"Si201": 1.657, "Si231": 1.658}, "bond_angles_degrees": [124.7], "iao_charge": -1.18, "iao_charge_in_the_clean_stack": -1.15}], "new_bonds_angstrom": {"Si215–N238": 1.87, "N238–Ga293": 2.1, "N243–Ga293": 1.91, "N253–Ga293": 1.87, "N262–Ga293": 1.89}, "broken_bonds_angstrom": {"Si215–N278": 2.92}, "largest_move_of_a_host_atom_angstrom": {"within 5 Å": 0.83, "beyond": 0.31}, "included_correction_for_periodic_images_eV": 0.11, "near_atoms_angstrom": {"Ga293": [0.12, -0.03, -0.02], "N262": [0.19, 0.49, 1.8], "N243": [-0.32, -1.79, -0.6], "N253": [1.85, 0.43, -0.57], "N238": [-1.45, 1.24, -0.56], "Si202": [-1.26, 1.13, 2.33], "Si200": [-2.88, 0.27, 0.02], "Si211": [2.98, -0.63, 0.07], "Si208": [0.79, -2.95, -0.14], "Ga149": [1.82, 0.44, -2.43], "N133": [0.02, -0.06, -3.09], "Ga147": [-1.34, 1.18, -2.53], "N284": [-2.6, 0.21, 1.72], "Ga146": [-0.46, -1.87, -2.48], "Si225": [1.53, 0.15, 2.74], "H170": [0.79, -2.32, 2.12], "Si215": [-1.39, 2.99, 0.09], "N275": [2.8, -0.67, 1.83], "N289": [-1.72, 2.7, 1.74], "N155": [0.19, 3.85, -0.25], "N272": [-2.56, 4.01, -0.61], "Si231": [-0.02, 5.64, 0.56], "N278": [-1.51, 5.65, 1.29], "Si201": [-2.93, 5.28, 0.52]}}, "change of HSE06's formation energy in a cell of twice the area, eV": -0.05}], "to_add_to_HSE06's_formation_energies_eV": {"with Si from amorphous Si₃N₄ that is in equilibrium with the element N": -2.1}, "charges_tried_and_not_held": {"r²SCAN": {"+1": "a hole lay in the stack's own filled states, wholly or in part"}}, "agreement_of_the_functionals": {"formation_energies_of_one_sign": "3 of 3"}, "run_times": ["r²SCAN relaxation in our DFT code (292 atoms): 58 s on 16 vCPUs (AMD EPYC).", "search of the defect's forms with the learned potential PET-MAD, 2 runs (292 atoms): 361 to 532 s each on 16 vCPUs (AMD EPYC, Intel Xeon).", "r²SCAN single point with a search for lower states in our DFT code (292 atoms): 137 s on 16 vCPUs (AMD EPYC).", "r²SCAN rough single points on the proposed forms in our DFT code, 4 runs (292 atoms): 152 to 255 s each on 16 vCPUs (AMD EPYC 9755, Intel Xeon, Intel Xeon 6975P-C).", "r²SCAN relaxation in our DFT code, 8 runs (292 atoms): 11 to 26 s each on one H100.", "relaxations with a learned potential, and not DFT, 4 runs (292 atoms): 7 to 14 s each on one shared H100.", "r²SCAN single point with a search for lower states in our DFT code, 2 runs (292 atoms): 13 to 17 s each on one H100.", "HSE06 relaxation in our DFT code (292 atoms): 342 s on 16 vCPUs (AMD EPYC).", "HSE06 single point with a search for lower states in our DFT code (292 atoms): 37 s on one H200.", "HSE06 relaxation in our DFT code, 6 runs (292 to 584 atoms): 24 to 79 s each on one H100.", "HSE06 single point with a search for lower states in our DFT code, 4 runs (292 atoms): 36 to 45 s each on one H100.", "HISS single point with a search for lower states in our DFT code, 3 runs (292 atoms): 51 to 66 s each on one H100.", "HISS single point with a search for lower states in our DFT code (292 atoms): 59 s on one H200.", "TASK single point with a search for lower states in our DFT code, 2 runs (292 atoms): 12 to 15 s each on one H100.", "TASK single point with a search for lower states in our DFT code, 2 runs (292 atoms): 134 to 451 s each on 16 vCPUs (AMD EPYC, AMD EPYC 9755).", "HSE06 relaxation in our DFT code (584 atoms): 32 s on one H200."]}